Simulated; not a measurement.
{"formula": "Ba2In", "space_group": "Pnma", "property": "Raman spectrum", "method": {"name": "harmonic modes at Γ, from force constants by displacements in r²SCAN", "program": "The DFT code, with our own scripts for the modes and their symmetries", "known_error": "In our tests on 8 metals, half of 23 measured Raman lines were met within 2.1%, but three were 13 to 15% off."}, "notes": ["The lines' areas aren't calculated.", "Scattering by magnons is left out.", "The k-points can move a metal's low modes far: in our tests a denser mesh raised one by half in one metal, and made a large imaginary one real in another."], "caution": "Some of these results are doubtful; see the notes after them.", "structure": {"cell": {"a": 8.243, "b": 5.926, "c": 10.975}, "sites": [["Ba", "4c", 0.0198, 0.25, 0.1899], ["Ba", "4c", 0.1729, 0.25, 0.5752], ["In", "4c", 0.2361, 0.25, 0.8955]], "relaxed_in": "r²SCAN", "starting_structure": "a calculated one from the Materials Project"}, "values": {"lines_allowed_by_symmetry": 18, "strongest_line_cm-1": null, "strongest_line_percent_of_area": null, "strongest_line_efficiency_1e-9_per_cm_per_sr": null, "total_efficiency_1e-9_per_cm_per_sr": null, "lines": [{"frequency_cm-1": 35, "symmetry": "Ag", "kinetic_energy_and_motion": "Ba 72%, In 28%"}, {"frequency_cm-1": 39, "symmetry": "Ag", "kinetic_energy_and_motion": "Ba 96%"}, {"frequency_cm-1": 41, "symmetry": "B3g", "kinetic_energy_and_motion": "Ba 55%, In 45%"}, {"frequency_cm-1": 41, "symmetry": "B2g", "kinetic_energy_and_motion": "Ba 80%, In 20%"}, {"frequency_cm-1": 45, "symmetry": "B1g", "kinetic_energy_and_motion": "Ba 93%"}, {"frequency_cm-1": 47, "symmetry": "Ag", "kinetic_energy_and_motion": "In 58%, Ba 42%"}, {"frequency_cm-1": 49, "symmetry": "B2g", "kinetic_energy_and_motion": "Ba 87%"}, {"frequency_cm-1": 55, "symmetry": "B1g", "kinetic_energy_and_motion": "In 74%, Ba 26%"}, {"frequency_cm-1": 58, "symmetry": "B2g", "kinetic_energy_and_motion": "Ba 95%"}, {"frequency_cm-1": 60, "symmetry": "B3g", "kinetic_energy_and_motion": "Ba 89%"}, {"frequency_cm-1": 65, "symmetry": "Ag", "kinetic_energy_and_motion": "Ba 55%, In 45%"}, {"frequency_cm-1": 74, "symmetry": "B2g", "kinetic_energy_and_motion": "In 66%, Ba 34%"}, {"frequency_cm-1": 75, "symmetry": "Ag", "kinetic_energy_and_motion": "Ba 83%, In 17%"}, {"frequency_cm-1": 78, "symmetry": "B2g", "kinetic_energy_and_motion": "In 76%, Ba 24%"}, {"frequency_cm-1": 86, "symmetry": "B2g", "kinetic_energy_and_motion": "Ba 80%, In 20%"}, {"frequency_cm-1": 87, "symmetry": "B3g", "kinetic_energy_and_motion": "Ba 56%, In 44%"}, {"frequency_cm-1": 89, "symmetry": "B1g", "kinetic_energy_and_motion": "Ba 81%, In 19%"}, {"frequency_cm-1": 92, "symmetry": "Ag", "kinetic_energy_and_motion": "Ba 52%, In 48%"}], "optical_modes_by_where_symmetry_allows_them": {"Raman": "6Ag + 3B1g + 6B2g + 3B3g", "infrared": "5B1u + 2B2u + 5B3u", "neither Raman nor infrared": "3Au"}}, "ground_state": {"method": "r²SCAN", "program": "dft", "energy_above_hull_meV_per_atom": 10, "magnetic_order": "ferromagnetic", "kind_of_order_is_decided_in_this_method": false}, "notes_on_the_results": {"notes": ["In r²SCAN the crystal has no gap, so any laser would be in resonance.", "Its stability wasn't tested further by a spectrum from frozen waves.", "The remaining notes are on the crystal's structure and ground state.", "Learned potentials relaxed some other structures of this formula and put them higher, and DFT didn't calculate them, so one may still be lower.", "The magnetic order is undecided, since the lowest states are too close to rank with confidence. DFT often gives a metal weak moments that the real one lacks, so this one's may not be real."]}, "run_times": {"this_property": ["r²SCAN finite-difference Γ-point phonons with their ground state (12 atoms, 168 k-points, spin-polarised): 18 min on 16 vCPUs (AMD EPYC)."]}}